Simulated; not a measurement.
{"series": "added F, on bare Rh(111)", "what_changes": "the coverage", "about": "These values are gathered from the members' own records, and the series may have further members that aren't given here. A pair of members is compared in the methods that have both. The methods disagree on it if two put it in opposite orders, each by more than any stated margin, and it's otherwise too close to tell if one is within that margin. Signs are counted likewise. A percentage is null where the mean size is within the margin. Agreement between methods doesn't show that they're right.", "quantities": [{"quantity": "the mean energy of 1/2 F₂(g) → F(surface), in eV", "methods_and_checks": ["r²SCAN+rVV10, on the lowest structures that a search on learned potentials and DFT's relaxations found. A mean or a change counts from the starting surface. RPBE and rev-vdW-DF2 are single points on the r²SCAN+rVV10 structures and lattice, and of those only rev-vdW-DF2 has dispersion. The cell keeps the untreated lattice, so a modified layer can be strained. Energies have no zero-point, thermal or spin–orbit terms, and none is a barrier. Against measurements, r²SCAN+rVV10 overbound atoms on metals by a mean 12% of their bonds (28% for halogens), where RPBE erred by 5%, and its shifts of levels were off by 38%. Both missed our marks."], "members": [{"member": "1.3 per nm², or 1/12 for each (1×1) cell of the unreconstructed face", "note": "The added atoms lie on the surface, and break none of its back bonds. Its own record lists a doubt.", "r²SCAN+rVV10": -2.86, "RPBE": -2.2, "rev-vdW-DF2": -2.58}, {"member": "4.0 per nm², or 1/4 for each (1×1) cell of the unreconstructed face", "note": "The added atoms lie on the surface, and break none of its back bonds. Its own record lists a doubt.", "r²SCAN+rVV10": -2.88, "RPBE": -2.22, "rev-vdW-DF2": -2.58}, {"member": "5.4 per nm², or 1/3 for each (1×1) cell of the unreconstructed face", "note": "The added atoms lie on the surface, and break none of its back bonds. Its own record lists a doubt.", "r²SCAN+rVV10": -2.81, "RPBE": -2.17, "rev-vdW-DF2": -2.53}, {"member": "8.0 per nm², or 1/2 for each (1×1) cell of the unreconstructed face", "note": "The added atoms lie on the surface, and break none of its back bonds. Its own record lists a doubt.", "r²SCAN+rVV10": -2.72, "RPBE": -2.1, "rev-vdW-DF2": -2.47}, {"member": "12.1 per nm², or 3/4 for each (1×1) cell of the unreconstructed face", "note": "Back bonds broken in the cell: 9. Added atoms that lie beneath a neighbour: 0. Atoms other than H, N, O, S and halogens that lie over 1.2 Å from the starting places that they best match: 1 Rh (up to 5.7 Å; 1 lifted by over 1.5 Å, and at most 2.2). New bonds among the surface's own atoms: 1 Rh–Rh. Its own record lists a doubt.", "r²SCAN+rVV10": -2.59, "RPBE": -1.95, "rev-vdW-DF2": -2.31}, {"member": "16.1 per nm², or 1 for each (1×1) cell of the unreconstructed face", "note": "Back bonds broken in the cell: 15. Added atoms that lie beneath a neighbour: 2. Atoms other than H, N, O, S and halogens that lie over 1.2 Å from the starting places that they best match: 2 Rh (up to 3.8 Å; 2 lifted by over 1.5 Å, and at most 2.3). Its own record lists a doubt.", "r²SCAN+rVV10": -2.46, "RPBE": -1.84, "rev-vdW-DF2": -2.18}, {"member": "24.1 per nm², or 3/2 for each (1×1) cell of the unreconstructed face", "note": "Back bonds broken in the cell: 29. Added atoms that lie beneath a neighbour: 7. Atoms other than H, N, O, S and halogens that lie over 1.2 Å from the starting places that they best match: 4 Rh (up to 5.0 Å; 4 lifted by over 1.5 Å, and at most 3.7). Its own record lists a doubt.", "r²SCAN+rVV10": -2.37, "RPBE": -1.86, "rev-vdW-DF2": -2.1}], "agreement": {"margin": 0.03, "all methods": {"on_each_member's_sign": {"agree": 7, "disagree": 0}, "on_each_pair's_order": {"agree": 18, "disagree": 0, "too_close_to_tell": 3}}, "RPBE against r²SCAN+rVV10": {"on_each_member's_sign": {"agree": 7, "disagree": 0}, "on_each_pair's_order": {"agree": 18, "disagree": 0, "too_close_to_tell": 3}, "mean_difference": 0.621, "mean_absolute_difference_as_percent_of_the_mean_size": 23.3, "mean_absolute_difference_in_changes_between_members_as_percent_of_their_mean_size": 21.6}, "rev-vdW-DF2 against r²SCAN+rVV10": {"on_each_member's_sign": {"agree": 7, "disagree": 0}, "on_each_pair's_order": {"agree": 20, "disagree": 0, "too_close_to_tell": 1}, "mean_difference": 0.277, "mean_absolute_difference_as_percent_of_the_mean_size": 10.4, "mean_absolute_difference_in_changes_between_members_as_percent_of_their_mean_size": 6.7}}}, {"quantity": "the change of the work function, in eV", "methods_and_checks": [{"for": ["1.3 per nm², or 1/12 for each (1×1) cell of the unreconstructed face", "4.0 per nm², or 1/4 for each (1×1) cell of the unreconstructed face", "5.4 per nm², or 1/3 for each (1×1) cell of the unreconstructed face", "8.0 per nm², or 1/2 for each (1×1) cell of the unreconstructed face"], "about": "r²SCAN+rVV10, on the lowest structures that a search on learned potentials and DFT's relaxations found. A mean or a change counts from the starting surface. RPBE and rev-vdW-DF2 are single points on the r²SCAN+rVV10 structures and lattice, and of those only rev-vdW-DF2 has dispersion. The cell keeps the untreated lattice, so a modified layer can be strained. Energies have no zero-point, thermal or spin–orbit terms, and none is a barrier. Against measurements, r²SCAN+rVV10 overbound atoms on metals by a mean 12% of their bonds (28% for halogens), where RPBE erred by 5%, and its shifts of levels were off by 38%. Both missed our marks."}, {"for": ["12.1 per nm², or 3/4 for each (1×1) cell of the unreconstructed face", "16.1 per nm², or 1 for each (1×1) cell of the unreconstructed face", "24.1 per nm², or 3/2 for each (1×1) cell of the unreconstructed face"], "about": "r²SCAN+rVV10, on the lowest structures that a search on learned potentials and DFT's relaxations found. A mean or a change counts from the starting surface. RPBE and rev-vdW-DF2 are single points on the r²SCAN+rVV10 structures and lattice, and of those only rev-vdW-DF2 has dispersion. The cell keeps the untreated lattice, so a modified layer can be strained. Energies have no zero-point, thermal or spin–orbit terms, and none is a barrier. Against measurements, r²SCAN+rVV10 overbound atoms on metals by a mean 12% of their bonds (28% for halogens), where RPBE erred by 5%, and its shifts of levels were off by 38%. Both missed our marks. A rebuilt layer's shift of levels depends on the structure that its search ended in, which all the methods share. In 76 such layers a second search moved it by a mean 22% (0.24 eV) in r²SCAN+rVV10, and by up to 2 eV, with a change of sign. It moved 78 plain overlayers' shifts by a mean 4%, and seven of those by 0.05 to 0.5 eV."}], "members": [{"member": "1.3 per nm², or 1/12 for each (1×1) cell of the unreconstructed face", "note": "Its own record lists a doubt.", "r²SCAN+rVV10": 0.23, "RPBE": 0.2, "rev-vdW-DF2": 0.19}, {"member": "4.0 per nm², or 1/4 for each (1×1) cell of the unreconstructed face", "note": "Its own record lists a doubt.", "r²SCAN+rVV10": 0.66, "RPBE": 0.59, "rev-vdW-DF2": 0.57}, {"member": "5.4 per nm², or 1/3 for each (1×1) cell of the unreconstructed face", "note": "Its own record lists a doubt.", "r²SCAN+rVV10": 1.07, "RPBE": 0.97, "rev-vdW-DF2": 0.93}, {"member": "8.0 per nm², or 1/2 for each (1×1) cell of the unreconstructed face", "note": "Its own record lists a doubt.", "r²SCAN+rVV10": 1.99, "RPBE": 1.82, "rev-vdW-DF2": 1.76}, {"member": "12.1 per nm², or 3/4 for each (1×1) cell of the unreconstructed face", "note": "Its own record lists a doubt.", "r²SCAN+rVV10": 1.51, "RPBE": 1.34, "rev-vdW-DF2": 1.28}, {"member": "16.1 per nm², or 1 for each (1×1) cell of the unreconstructed face", "note": "Its own record lists a doubt.", "r²SCAN+rVV10": 2.28, "RPBE": 2.03, "rev-vdW-DF2": 1.95}, {"member": "24.1 per nm², or 3/2 for each (1×1) cell of the unreconstructed face", "note": "Its own record lists a doubt.", "r²SCAN+rVV10": 3.17, "RPBE": 2.88, "rev-vdW-DF2": 2.75}], "agreement": {"margin": 0.03, "all methods": {"on_each_member's_sign": {"agree": 7, "disagree": 0}, "on_each_pair's_order": {"agree": 21, "disagree": 0}}, "RPBE against r²SCAN+rVV10": {"on_each_member's_sign": {"agree": 7, "disagree": 0}, "on_each_pair's_order": {"agree": 21, "disagree": 0}, "mean_difference": -0.154, "mean_absolute_difference_as_percent_of_the_mean_size": 9.9, "mean_absolute_difference_in_changes_between_members_as_percent_of_their_mean_size": 9.3}, "rev-vdW-DF2 against r²SCAN+rVV10": {"on_each_member's_sign": {"agree": 7, "disagree": 0}, "on_each_pair's_order": {"agree": 21, "disagree": 0}, "mean_difference": -0.211, "mean_absolute_difference_as_percent_of_the_mean_size": 13.6, "mean_absolute_difference_in_changes_between_members_as_percent_of_their_mean_size": 13.2}}}, {"quantity": "the energy to take off Rh(g), in eV", "methods_and_checks": ["r²SCAN+rVV10. Each value is one local removal from the lowest structure that a search found, with ligands from within 5 Å. What stays behind was only relaxed, so a value is an upper bound, and can jump by several eV between members with the atom that was within reach and how well its hole heals. All the methods share those structures, so their agreement doesn't make such a jump a trend in etching. None has been checked against a measurement. RPBE and rev-vdW-DF2 are single points on the r²SCAN+rVV10 structures and lattice, and of those only rev-vdW-DF2 has dispersion. The cell keeps the untreated lattice, so a modified layer can be strained. Energies have no zero-point, thermal or spin–orbit terms, and none is a barrier."], "members": [{"member": "1.3 per nm², or 1/12 for each (1×1) cell of the unreconstructed face", "note": "Bonds cut: 9 Rh–Rh and 1 Rh–F. Its own record lists a doubt.", "r²SCAN+rVV10": 6.84, "RPBE": 5.71, "rev-vdW-DF2": 7.05}, {"member": "4.0 per nm², or 1/4 for each (1×1) cell of the unreconstructed face", "note": "Bonds cut: 9 Rh–Rh and 1 Rh–F. Its own record lists a doubt.", "r²SCAN+rVV10": 6.77, "RPBE": 5.57, "rev-vdW-DF2": 6.94}, {"member": "5.4 per nm², or 1/3 for each (1×1) cell of the unreconstructed face", "note": "Bonds cut: 9 Rh–Rh and 1 Rh–F. Its own record lists a doubt.", "r²SCAN+rVV10": 6.33, "RPBE": 5.21, "rev-vdW-DF2": 6.56}, {"member": "12.1 per nm², or 3/4 for each (1×1) cell of the unreconstructed face", "note": "Bonds cut: 9 Rh–Rh and 2 Rh–F. Its own record lists a doubt.", "r²SCAN+rVV10": 6.14, "RPBE": 5.05, "rev-vdW-DF2": 6.42}], "agreement": {"margin": 0.03, "all methods": {"on_each_member's_sign": {"agree": 4, "disagree": 0}, "on_each_pair's_order": {"agree": 6, "disagree": 0}}, "RPBE against r²SCAN+rVV10": {"on_each_member's_sign": {"agree": 4, "disagree": 0}, "on_each_pair's_order": {"agree": 6, "disagree": 0}, "mean_difference": -1.13, "mean_absolute_difference_as_percent_of_the_mean_size": 17.4, "mean_absolute_difference_in_changes_between_members_as_percent_of_their_mean_size": 13.4}, "rev-vdW-DF2 against r²SCAN+rVV10": {"on_each_member's_sign": {"agree": 4, "disagree": 0}, "on_each_pair's_order": {"agree": 6, "disagree": 0}, "mean_difference": 0.223, "mean_absolute_difference_as_percent_of_the_mean_size": 3.4, "mean_absolute_difference_in_changes_between_members_as_percent_of_their_mean_size": 13.8}}}, {"quantity": "the energy to take off RhF₃(g), in eV", "methods_and_checks": ["r²SCAN+rVV10. Each value is one local removal from the lowest structure that a search found, with ligands from within 5 Å. What stays behind was only relaxed, so a value is an upper bound, and can jump by several eV between members with the atom that was within reach and how well its hole heals. All the methods share those structures, so their agreement doesn't make such a jump a trend in etching. None has been checked against a measurement. RPBE and rev-vdW-DF2 are single points on the r²SCAN+rVV10 structures and lattice, and of those only rev-vdW-DF2 has dispersion. The cell keeps the untreated lattice, so a modified layer can be strained. Energies have no zero-point, thermal or spin–orbit terms, and none is a barrier."], "members": [{"member": "4.0 per nm², or 1/4 for each (1×1) cell of the unreconstructed face", "note": "Bonds cut: 9 Rh–Rh and 8 Rh–F. It had 1 of its 3 ligands, and took 2 from other atoms. Its own record lists a doubt.", "r²SCAN+rVV10": 6.32, "RPBE": 3.95, "rev-vdW-DF2": 5.73}, {"member": "5.4 per nm², or 1/3 for each (1×1) cell of the unreconstructed face", "note": "Bonds cut: 9 Rh–Rh and 7 Rh–F. It had 1 of its 3 ligands, and took 2 from other atoms. With the rest in its lowest known form it would be 5.72 eV in r²SCAN+rVV10, by a run with a doubt. Its own record lists a doubt.", "r²SCAN+rVV10": 5.86, "RPBE": 3.42, "rev-vdW-DF2": 5.28}, {"member": "8.0 per nm², or 1/2 for each (1×1) cell of the unreconstructed face", "note": "Bonds cut: 9 Rh–Rh and 8 Rh–F. It had 1 of its 3 ligands, but by the net change it left 1 of those behind, and took 3 from other atoms. With the rest in its lowest known form it would be 4.95 eV in r²SCAN+rVV10, by a run with a doubt. Its own record lists a doubt.", "r²SCAN+rVV10": 5.12, "RPBE": 2.87, "rev-vdW-DF2": 4.72}, {"member": "12.1 per nm², or 3/4 for each (1×1) cell of the unreconstructed face", "note": "Bonds cut: 1 Rh–Rh and 4 Rh–F. It had 3 of its 3 ligands already. Its own record lists a doubt.", "r²SCAN+rVV10": 3.39, "RPBE": 1.14, "rev-vdW-DF2": 2.85}, {"member": "16.1 per nm², or 1 for each (1×1) cell of the unreconstructed face", "note": "Bonds cut: 7 Rh–Rh and 4 Rh–F. It had 1 of its 3 ligands, and took 2 from other atoms. With the rest in its lowest known form it would be 2.86 eV in r²SCAN+rVV10, by a run with a doubt. Its own record lists a doubt.", "r²SCAN+rVV10": 4.04, "RPBE": 1.56, "rev-vdW-DF2": 3.47}, {"member": "24.1 per nm², or 3/2 for each (1×1) cell of the unreconstructed face", "note": "Bonds cut: 7 Rh–F. It had 3 of its 3 ligands, but by the net change it left 1 of those behind, and took 1 from other atoms. Its own record lists a doubt.", "r²SCAN+rVV10": 4.42, "RPBE": 2.2, "rev-vdW-DF2": 3.8}], "agreement": {"margin": 0.03, "all methods": {"on_each_member's_sign": {"agree": 6, "disagree": 0}, "on_each_pair's_order": {"agree": 15, "disagree": 0}}, "RPBE against r²SCAN+rVV10": {"on_each_member's_sign": {"agree": 6, "disagree": 0}, "on_each_pair's_order": {"agree": 15, "disagree": 0}, "mean_difference": -2.33, "mean_absolute_difference_as_percent_of_the_mean_size": 48.1, "mean_absolute_difference_in_changes_between_members_as_percent_of_their_mean_size": 9.6}, "rev-vdW-DF2 against r²SCAN+rVV10": {"on_each_member's_sign": {"agree": 6, "disagree": 0}, "on_each_pair's_order": {"agree": 15, "disagree": 0}, "mean_difference": -0.55, "mean_absolute_difference_as_percent_of_the_mean_size": 11.3, "mean_absolute_difference_in_changes_between_members_as_percent_of_their_mean_size": 6.1}}}, {"quantity": "the energy to take off RhF(g), in eV", "methods_and_checks": ["r²SCAN+rVV10. Each value is one local removal from the lowest structure that a search found, with ligands from within 5 Å. What stays behind was only relaxed, so a value is an upper bound, and can jump by several eV between members with the atom that was within reach and how well its hole heals. All the methods share those structures, so their agreement doesn't make such a jump a trend in etching. None has been checked against a measurement. RPBE and rev-vdW-DF2 are single points on the r²SCAN+rVV10 structures and lattice, and of those only rev-vdW-DF2 has dispersion. The cell keeps the untreated lattice, so a modified layer can be strained. Energies have no zero-point, thermal or spin–orbit terms, and none is a barrier."], "members": [{"member": "8.0 per nm², or 1/2 for each (1×1) cell of the unreconstructed face", "note": "Bonds cut: 9 Rh–Rh and 4 Rh–F. It had 1 of its 1 ligand, but by the net change it left 1 of those behind, and took 1 from other atoms. Its own record lists a doubt.", "r²SCAN+rVV10": 5.19, "RPBE": 3.73, "rev-vdW-DF2": 5.23}, {"member": "16.1 per nm², or 1 for each (1×1) cell of the unreconstructed face", "note": "Bonds cut: 7 Rh–Rh and 2 Rh–F. It had 1 of its 1 ligand already. Its own record lists a doubt.", "r²SCAN+rVV10": 5.15, "RPBE": 3.18, "rev-vdW-DF2": 5.01}, {"member": "24.1 per nm², or 3/2 for each (1×1) cell of the unreconstructed face", "note": "Bonds cut: 8 Rh–Rh and 1 Rh–F. It had 1 of its 1 ligand already. Its own record lists a doubt.", "r²SCAN+rVV10": 5.98, "RPBE": 4.41, "rev-vdW-DF2": 6.03}], "agreement": {"margin": 0.03, "all methods": {"on_each_member's_sign": {"agree": 3, "disagree": 0}, "on_each_pair's_order": {"agree": 3, "disagree": 0}}, "RPBE against r²SCAN+rVV10": {"on_each_member's_sign": {"agree": 3, "disagree": 0}, "on_each_pair's_order": {"agree": 3, "disagree": 0}, "mean_difference": -1.67, "mean_absolute_difference_as_percent_of_the_mean_size": 30.6, "mean_absolute_difference_in_changes_between_members_as_percent_of_their_mean_size": 61.4}, "rev-vdW-DF2 against r²SCAN+rVV10": {"on_each_member's_sign": {"agree": 3, "disagree": 0}, "on_each_pair's_order": {"agree": 3, "disagree": 0}, "mean_difference": -0.0167, "mean_absolute_difference_as_percent_of_the_mean_size": 1.4, "mean_absolute_difference_in_changes_between_members_as_percent_of_their_mean_size": 22.9}}}]}